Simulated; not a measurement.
{"formula": "AgSeF5", "space_group": "Cc", "property": "dielectric response", "method": {"name": "r²SCAN perturbation theory, at 0 K", "program": "dft"}, "notes": ["The indices and the reflectance, at normal incidence, hold well below the gap and above the vibrations, and the polarisability is by Clausius and Mossotti's relation. A single permittivity is a mean over directions, and the single index and the reflectance follow from the mean electronic permittivity. The principal indices are listed lowest first, and the birefringence is their spread.", "Tensors have x along a and y in the plane of a and b, and a Born tensor is that of the atom at its site's listed position, with a row for each direction of the field. An element's sites are numbered in the structure's order.", "The listed frequencies are harmonic, at Γ and transverse, with each degenerate set given once. Stability away from Γ wasn't calculated.", "The remaining notes are on the crystal's structure and ground state.", "r²SCAN puts Cu's and Ag's filled d levels too high, so such a compound's gap is typically 1 to 2 eV too narrow, and can close."], "caution": "Some of these results are doubtful; see the notes after them.", "structure": {"cell": {"a": 7.794, "b": 6.174, "c": 8.667, "beta": 104.75}, "sites": [["Ag", "4a", 0, 0.0406, 0], ["Se", "4a", 0.0019, 0.4643, 0.7516], ["F", "4a", 0.1029, 0.4163, 0.5998], ["F", "4a", 0.0905, 0.2582, 0.2556], ["F", "4a", 0.2174, 0.3666, 0.8802], ["F", "4a", 0.3134, -0.05, 0.082], ["F", "4a", 0.4385, 0.3338, 0.222]], "relaxed_in": "r²SCAN", "starting_structure": "a calculated one from the Alexandria database"}, "values": {"static_permittivity": null, "electronic_permittivity": 2.64, "ionic_permittivity": null, "refractive_index": 1.62, "principal_refractive_indices": [1.532, 1.664, 1.674], "birefringence": 0.142, "reflectance_below_the_gap": 0.057, "electronic_polarisability_Å3_per_formula_unit": 8.51, "static_permittivity_tensor": null, "electronic_permittivity_tensor": [[2.56, 0, 0.23], [0, 2.77, 0], [0.23, 0, 2.59]], "born_charges_e": [{"site": "Ag", "mean": 1.42, "tensor": [[1.43, 0.09, 0.07], [0.13, 1.3, -0.08], [0.13, -0.04, 1.53]]}, {"site": "Se", "mean": 4.03, "tensor": [[3.6, 0.04, 1.13], [0.43, 4.84, -0.2], [1.03, -0.45, 3.63]]}, {"site": "F1", "mean": -0.82, "tensor": [[-0.81, 0.11, 0.33], [0.04, -0.6, -0.1], [0.36, -0.07, -1.05]]}, {"site": "F2", "mean": -1.14, "tensor": [[-0.69, 0.46, 0.06], [0.67, -2.1, -0.2], [-0.02, 0.02, -0.64]]}, {"site": "F3", "mean": -1.14, "tensor": [[-1.65, 0.27, -0.63], [0.18, -0.66, 0.18], [-0.93, 0.34, -1.11]]}, {"site": "F4", "mean": -1.15, "tensor": [[-1.33, -0.22, -0.99], [-0.13, -0.64, -0.36], [-0.64, -0.31, -1.48]]}, {"site": "F5", "mean": -1.19, "tensor": [[-0.56, 0.41, 0.03], [0.19, -2.15, 0.32], [0.08, 0.12, -0.88]]}], "infrared_active_frequencies_cm-1": [14, 38, 46, 51, 67, 73, 77, 78, 96, 100, 103, 115, 134, 141, 148, 170, 170, 216, 229, 232, 241, 269, 273, 308, 313, 369, 370, 384, 389, 390, 397, 423, 439, 444, 481, 498, 507, 663, 684], "permittivity_that_each_adds": null, "other_optical_frequencies_cm-1": [], "highest_polar_longitudinal_frequency_cm-1": 686}, "ground_state": {"method": "r²SCAN", "program": "dft", "energy_above_hull_meV_per_atom": 9, "magnetic_order": "none"}, "notes_on_the_results": {"notes": ["The static permittivity is too unsure to count as a result. A polar vibration, at 14 cm⁻¹, is too near zero to tell whether the crystal would distort, since for such a vibration a real frequency under 22 cm⁻¹ can't be told from an imaginary one. As calculated, the static permittivity would be 43.6 along b, and from 5.73 to 7.73 in the plane of a and c, with a mean of 19.0. The polar vibrations' mean frequency, weighted by what each adds and taken over inverse squares, is only roughly 17 cm⁻¹.", "The lowest optical vibration's kinetic energy is 44% F, 38% Ag and 17% Se, and the highest one's 80% F and 20% Se.", "The remaining notes are on the crystal's structure and ground state.", "The crystal's relaxation moved far from the starting structure.", "The crystal lies 9 meV per atom above another structure of this formula, one built by analogy with a form of TlTeF₅, in space group Pnma."], "on_the_method": {"known_error": "In our tests against measurements, in r²SCAN, electronic permittivities under 5, in transition metals' compounds, were typically 10% off (4 crystals)."}}, "run_times": {"this_property": ["r²SCAN DFPT Γ-point phonons, permittivity and Born charges with their ground state (14 atoms, 48 k-points, further k-points of its own for the field's response): 38 s on 16 vCPUs (AMD EPYC)."]}}